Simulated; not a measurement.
{"formula": "BaGaGe", "space_group": "P6_3/mmc", "property": "pair of antisites", "of": {"defect": "Ga and Ge on each other's sites", "charge": 0}, "method": {"name": "r²SCAN supercell, relaxed in a fixed cell", "program": "dft", "known_error": "It wasn't checked against measurement; in our tests larger cells changed it by up to 0.52 eV, and may change it by more where the two atoms aren't neighbours or leave their sites."}, "notes": ["Two nearby atoms of unlike elements, from among Ba, Ga and Ge, were exchanged in a supercell of 84 atoms that repeats every 11.5 Å, and all atoms were relaxed in the fixed cell.", "An element's sites are numbered in the order in which the structure lists them."], "caution": "Some of these results are doubtful; see the notes after them.", "structure": {"cell": {"a": 4.33, "c": 20.593}, "sites": [["Ba", "2a", 0, 0, 0], ["Ba", "2b", 0, 0, 0.25], ["Ga", "4f", "1/3", "2/3", 0.1351], ["Ge", "4f", "1/3", "2/3", 0.6165]], "relaxed_in": "r²SCAN", "starting_structure": "a calculated one from the Materials Project"}, "values": {"energy_to_exchange_two_nearby_atoms_eV": 0.11}, "ground_state": {"method": "r²SCAN", "program": "dft", "energy_above_hull_meV_per_atom": 0, "magnetic_order": "none"}, "notes_on_the_results": {"notes": ["Another defect let the crystal relax to a form that is 3 meV per atom lower, so the crystal may be unstable, though in a metal so small a gain may come from the sampling of k-points.", "The cheapest pair that stays exchanged is Ga–Ge (2.53 Å), whose exchange takes 0.11 eV.", "The mean distance to the atoms that were nearest to each site goes from 2.53 to 2.57 Å with Ge on Ga's site (2 Ge and 1 Ga) and from 2.53 to 2.51 Å with Ga on Ge's site (1 Ge and 2 Ga).", "The swap is set against the supercell relaxed without it, which lies 0.03 eV under the undistorted crystal. A learned potential (PET-OMat) gave DFT its first guesses, and found no other low minimum by pushing the atoms around this pair, leaving aside any in which it goes back. Also relaxed: Ba1–Ge (5.55 Å), 3.94 eV higher. Ba2–Ga (3.44 Å), Ba1–Ge (3.47 Å) and Ba2–Ga (5.53 Å) don't count, since on relaxing one of the two atoms goes back to its own site. Ba1–Ge (5.55 Å), which is much dearer, fails a check, so its own energy is unsure. Of the 56 atoms over 5.0 Å away, it moves 1 by more than the 0.5 Å that is allowed. The largest such move is Ga's 0.62 Å, so the supercell may be too small for it, or the crystal unstable. Further pairs were relaxed only with that potential, which puts Ba1–Ga (3.74 Å) and Ba2–Ge (3.72 Å) higher, though it can misrank them.", "The remaining notes are on the crystal's structure and ground state.", "An estimate puts this formula's other structure higher. It rests on a stored DFT result in the DFT code's r²SCAN+rVV10, shifted by a fit to the scale of the DFT code's r²SCAN. Only the shift depends on a structure that a learned potential relaxed."]}, "run_times": {"this_property": ["The learned potential PET-OMat, relaxations of a supercell with an antisite pair, 2 runs (84 atoms): 60 s (5 defect positions) and 2.3 min (2 defect positions) on 16 vCPUs.", "r²SCAN relaxation in a fixed cell, 7 runs (84 atoms, 18 k-points): from 4.1 min (6 steps) to 17 min (27 steps) on 16 vCPUs (AMD EPYC), summing to 67 min.", "r²SCAN single point, 2 runs (12 atoms): 17 s (126 k-points) and 33 s (525 k-points) on 4 vCPUs (AMD EPYC).", "r²SCAN single point, 4 runs (84 atoms, 75 k-points): 9.0 to 10 min each on 16 vCPUs (AMD EPYC), summing to 39 min.", "Together these used 29 vCPU-hours.", "Its runs, timed or not, include those on the perfect crystal."]}}